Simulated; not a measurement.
{"title": "First ligand exchange, on amorphous Al₂O₃ with 7.2 OH per nm²: SiH₃(NiPr₂) binds at O–H and loses NiPr₂ as HNiPr₂", "sort": "first ligand exchange", "process": "Steps of this sort occur in a precursor's half-cycle of atomic layer deposition. These molecules and this surface are one of many combinations that were calculated for comparison, and need not be a working process.", "equation": "O–H* + SiH₃(NiPr₂) → O–SiH₃* + HNiPr₂", "notation": "A star marks what is bound to the surface. NiPr₂ is diisopropylamido.", "surface": "amorphous Al₂O₃ with 7.2 OH per nm²", "molecules": ["SiH₃(NiPr₂), (diisopropylamino)silane (DIPAS)", "HNiPr₂, diisopropylamine"], "series": [{"series": "on several surfaces: SiH₃(NiPr₂) binds at X–H and loses NiPr₂ as HNiPr₂", "what_changes": "the surface", "here": "amorphous Al₂O₃ with 7.2 OH per nm²"}], "method": {"slab": "The slab was cut from a glass that the learned potential PET-MAD-S 1.6 quenched from the melt, and that r²SCAN+rVV10 relaxed to zero stress. Its lower part is held, and carries three split water molecules. That potential placed the water, and annealed the slab, and r²SCAN+rVV10 then chose among several forms. This is one patch of 1.1 nm² of one glass, whose sites differ from each other and from other patches'. For this record DFT relaxed all but the 52 held atoms of the slab's 111 (Al₃₆H₁₄O₆₁), in a periodic cell of 10.36 by 10.70 Å at 90° (1.11 nm²) that is 30 Å high.", "dft": "Plane-wave PAW DFT in our DFT code, with a cutoff of 540 eV (around which the plane waves fade out), the Γ point alone, Gaussian smearing of 0.01 eV and a dipole correction. Each gas is one molecule in a box, at the same cutoff. Structures were converged on r²SCAN+rVV10's own forces, to 0.03 eV/Å unless a doubt says otherwise, by our optimiser, in which a learned potential only chooses the next point. Each energy is then a single point with a search for lower electronic states, magnetic ones included. The values in HSE06-D3(BJ), rev-vdW-DF2, RPBE and ωB97M-V are such single points on r²SCAN+rVV10's structures, and not those methods' own minima or saddles. RPBE has no dispersion term, so can put a state that dispersion binds, as it does a large adsorbed molecule, far too high.", "search": "Paths were searched with the potential PET-MAD (PET-MAD-S 1.6, learned from r²SCAN without spin), with D3(BJ) added. From 11 choices of reacting atoms it relaxed 224 poses with the bonds half made, tried to climb from 32 of them to saddles, and drove the bonds from 20 other starts, and found 38 paths, repeats included. The choices were of these sorts: at an OH bonded to one Al, with that group's own hydrogen; at an OH bonded to two Al, with that group's own hydrogen; at an OH bonded to two Al, with the proton of a neighbour, an OH bonded to one Al; at an OH bonded to two Al, with the proton of a neighbour, an OH bonded to two Al; at an OH bonded to one Al, with the proton of a neighbour, an OH bonded to two Al. A second learned potential made 192 further searches for saddles and relaxed 200 poses of the adsorbed gas. 8 of the lowest paths were then tried in DFT. The record gives one that runs downhill from the gas if there is one, and otherwise the lowest, preferring those without side reactions. Each saddle has a negative curvature in DFT, and was followed down on both sides. A lower path, or another reaction altogether, may exist. Any barrier between the gas and the path's start wasn't searched for in DFT.", "zero_point_terms": "They are harmonic, from the vibrations of 13 atoms at and around the reacting bonds, with all the others held. Each is for r²SCAN+rVV10's own states, and needn't suit a method whose value is between others. None is given for a value whose free molecule isn't wholly among those atoms.", "warnings": "The optimiser's points go through the program's interface for dynamics, which can warn of a trajectory's energy whenever the search jumps to an unrelated structure. A real change of electronic state at a given structure shows against its single point, and is then listed as a doubt."}, "known_errors": ["This sort of step missed our check against measurements. Against 4 measured apparent activation energies, of silanes with silica's OH and of water with Al–CH₃, with zero-point terms added, r²SCAN+rVV10 was off by 0.27 eV on average (31% of their mean size), and too low in 2. On the same structures the error was 0.26 eV (30%) in HSE06-D3(BJ), 0.28 eV (33%) in rev-vdW-DF2, 0.48 eV (56%) in RPBE. Of 5 differences over 0.3 eV between those cases, r²SCAN+rVV10 had the right sign in 3, and was off by 0.45 eV (55%) on average. One reference was measured in supercritical CO₂, and one is our slope through two measured rates. No barrier of a metal precursor, or on a nitride, was checked. As a rough test of energies, one molecule's ligand exchanges in r²SCAN+rVV10 released this share of a whole cycle's measured heat, which includes the film's condensation: 72% for Al₂O₃.", "In 97 random steps of this kind, searched with one potential, a second search with twice the tries found a path more than 0.1 eV lower, or one with no barrier, in 16, where barriers averaged 0.9 eV. Three slower ones hadn't ended, and neither search can find a mechanism that wasn't among its routes.", "On our structures, mostly of non-metals, VASP's single points repeated 133 of r²SCAN+rVV10's barriers to 0.008 eV on average (1% of their mean size), and 159 reaction energies to 0.012 eV (1%). A finer k-mesh moved such values by under 0.01 eV on average (under 1%), and by 0.17 eV at most.", "Energies are electronic ones, extrapolated to no smearing, with no zero-point, thermal or entropy terms and no spin–orbit coupling. They hold for this slab and coverage, and the slab's size wasn't varied for this case."], "reacting_bonds": {"site_and_mechanism": "at an OH bonded to two Al, with that group's own hydrogen", "bonds_to_form": ["H101–N119", "Si112–O100"], "bonds_to_break": ["O100–H101"], "bonds_free_to_break_or_stay": ["Si112–N119"]}, "outcome": "Two saddles were found on the path.", "values": [{"quantity": "barrier", "definition": "The energy of saddle 1 less that of the adsorbed complex. It's the path's largest rise from a minimum to a later saddle. The path itself starts 0.07 eV above the latter, and no barrier between those two was calculated.", "eV": {"r²SCAN+rVV10": 0.4, "HSE06-D3(BJ)": 0.44, "rev-vdW-DF2": 0.37, "RPBE": 0.52, "ωB97M-V": 0.36}, "agreement": "The slab's 4 methods with dispersion span 0.08 eV, or 20% of r²SCAN+rVV10's value.", "zero_point_term_to_add_eV": {"r²SCAN+rVV10": 0.04}}, {"quantity": "saddle's energy from the gas", "definition": "The energy of saddle 1 less that of the reactants apart. It's negative where the saddle lies below the gas's level.", "eV": {"r²SCAN+rVV10": -0.51, "HSE06-D3(BJ)": -0.54, "rev-vdW-DF2": -0.45, "RPBE": 0.89, "ωB97M-V": -0.59}, "agreement": "The slab's 4 methods with dispersion agree on the sign, and span 0.14 eV, or 27% of r²SCAN+rVV10's value. RPBE, without dispersion, has the opposite sign to r²SCAN+rVV10."}, {"quantity": "reverse barrier", "definition": "The energy of saddle 1 less that of the path's end. It's the largest such rise on the way back from the path's end.", "eV": {"r²SCAN+rVV10": 0.63, "HSE06-D3(BJ)": 0.69, "rev-vdW-DF2": 0.56, "RPBE": 0.68, "ωB97M-V": 0.63}, "agreement": "The slab's 4 methods with dispersion span 0.13 eV, or 21% of r²SCAN+rVV10's value.", "zero_point_term_to_add_eV": {"r²SCAN+rVV10": 0.0}}, {"quantity": "largest rise", "definition": "Each method's own largest rise from one state to a later one, between the reactants and the products, among the states that it calculated. In r²SCAN+rVV10 it's from the adsorbed complex to saddle 1.", "eV": {"r²SCAN+rVV10": 0.4, "HSE06-D3(BJ)": 0.44, "rev-vdW-DF2": 0.37, "RPBE": 0.89, "ωB97M-V": 0.47}, "agreement": "The slab's 4 methods with dispersion span 0.10 eV, or 25% of r²SCAN+rVV10's value.", "zero_point_term_to_add_eV": {"r²SCAN+rVV10": 0.04}}, {"quantity": "adsorption energy", "definition": "The energy of the adsorbed complex less that of the reactants apart. It's negative where the gas binds, before it reacts. Only places near the reacting sites were searched.", "eV": {"r²SCAN+rVV10": -0.92, "HSE06-D3(BJ)": -0.98, "rev-vdW-DF2": -0.81, "RPBE": 0.37, "ωB97M-V": -0.96}, "agreement": "The slab's 4 methods with dispersion agree on the sign, and span 0.17 eV, or 18% of r²SCAN+rVV10's value. RPBE, without dispersion, has the opposite sign to r²SCAN+rVV10."}, {"quantity": "reaction energy", "definition": "The energy of the products apart less that of the reactants apart. It's negative where the step releases energy. The surface after was relaxed from this path's end, and may not be in its lowest form.", "eV": {"r²SCAN+rVV10": -0.75, "HSE06-D3(BJ)": -0.79, "rev-vdW-DF2": -0.72, "RPBE": -0.62, "ωB97M-V": -0.76}, "agreement": "The slab's 4 methods with dispersion agree on the sign, and span 0.07 eV, or 9% of r²SCAN+rVV10's value. RPBE, without dispersion, has the same sign as r²SCAN+rVV10."}, {"quantity": "reaction energy to the lowest product found", "definition": "The same equation's energy, to the lowest product of a separate search over sites and conformers, which a learned potential proposed and DFT relaxed. No path to that product was calculated. This case's series take this value. Its route or site, before it relaxed: at an OH bonded to one Al, with that group's own hydrogen. In it O106 is bonded to Si112 and Al75; Si112 is bonded to H113, H115, H114 and O106.", "eV": {"r²SCAN+rVV10": -1.03, "HSE06-D3(BJ)": -1.04, "rev-vdW-DF2": -0.94, "RPBE": -0.72, "ωB97M-V": -1.02}, "agreement": "The slab's 4 methods with dispersion agree on the sign, and span 0.10 eV, or 10% of r²SCAN+rVV10's value. RPBE, without dispersion, has the same sign as r²SCAN+rVV10."}, {"quantity": "reaction energy before anything leaves", "definition": "The energy of the path's end less that of the reactants apart.", "eV": {"r²SCAN+rVV10": -1.14, "HSE06-D3(BJ)": -1.23, "rev-vdW-DF2": -1.01, "RPBE": 0.21, "ωB97M-V": -1.23}, "agreement": "The slab's 4 methods with dispersion agree on the sign, and span 0.22 eV, or 19% of r²SCAN+rVV10's value. RPBE, without dispersion, has the opposite sign to r²SCAN+rVV10."}, {"quantity": "desorption energy of what leaves", "definition": "The energy of the products apart less that of the path's end. It includes the surface's relaxation afterwards, and no barrier to it was searched for.", "eV": {"r²SCAN+rVV10": 0.39, "HSE06-D3(BJ)": 0.44, "rev-vdW-DF2": 0.29, "RPBE": -0.83, "ωB97M-V": 0.47}, "agreement": "The slab's 4 methods with dispersion agree on the sign, and span 0.18 eV, or 46% of r²SCAN+rVV10's value. RPBE, without dispersion, has the opposite sign to r²SCAN+rVV10."}], "notes": ["No rate is given, since the barrier or the vibrations that were calculated don't support one."], "states": {"about": "All of these are r²SCAN+rVV10's, unless a key names another method. An atom's number is its place in the cell, and a bonded neighbour is any atom within about 1.3 times the sum of the covalent radii, which at a saddle can be a mere contact. Energies count from the surface before the step, with any arriving gas far away. An imaginary wavenumber is from DFT's curvature along a direction that the optimiser's model gave, so its size is a lower limit. Stiff vibrations are the harmonic ones above 1300 cm⁻¹, of the atoms around the reacting bonds alone. A slab's gap and edges are those of the whole thin slab at its k-points, surface states and underside included, so they aren't the material's own. Where a molecule has no bound empty level, its LUMO is a state of its box. The dipole is the whole cell's, and is positive where its positive end is on top.", "in_order": [{"state": "the surface before the step", "is": "a minimum", "lengths_Å": {"O100–H101": 0.96}, "stiff_vibrations_per_cm": [3899], "bonded_neighbours_Å": {"O100": "H101 0.96, Al84 1.83, Al75 1.90", "H101": "O100 0.96"}, "bader_charges_e": {"O100": -1.48, "H101": 0.61}, "gap_eV": {"r²SCAN+rVV10": 4.59, "HSE06-D3(BJ)": 5.68}, "band_edges_from_the_vacuum_eV": {"r²SCAN+rVV10": {"highest_filled": -6.72, "lowest_empty": -2.14}, "HSE06-D3(BJ)": {"highest_filled": -7.6, "lowest_empty": -1.92}}, "dipole_e_Å": -0.24}, {"state": "the arriving gas", "is": "a molecule of SiC₆H₁₇N", "lengths_Å": {"Si112–N119": 1.72}, "stiff_vibrations_per_cm": [1375, 1408, 2146, 2210, 2216, 3000, 3030], "bonded_neighbours_Å": {"Si112": "H114 1.48, H115 1.48, H113 1.49, N119 1.72", "N119": "C117 1.47, C120 1.47, Si112 1.72"}, "bader_charges_e": {"Si112": 2.9, "N119": -1.54}, "homo_lumo_gap_eV": {"r²SCAN+rVV10": 4.97, "HSE06-D3(BJ)": 5.33}}, {"state": "the adsorbed complex", "is": "a minimum off the path, the lowest that was found with the gas whole, which may lie at another site", "energy_eV": -0.92, "lengths_Å": {"Si112–N119": 1.76, "N119–H101": 1.78, "Si112–H101": 2.7}, "bonded_neighbours_Å": {"H101": "O100 1.00", "Si112": "H114 1.48, H115 1.48, H113 1.49, N119 1.76", "N119": "C120 1.49, C117 1.50, Si112 1.76"}, "bader_charges_e": {"H101": 0.63, "Si112": 2.88, "N119": -1.48, "sum over the atoms from the gas": 0.06}, "gap_eV": {"r²SCAN+rVV10": 4.1, "HSE06-D3(BJ)": 4.98}, "dipole_e_Å": -0.07}, {"state": "the path's start", "is": "a minimum", "energy_eV": -0.84, "lengths_Å": {"H101–N119": 1.82, "Si112–O100": 3.46, "O100–H101": 1.0, "Si112–N119": 1.75}}, {"state": "saddle 1", "is": "a saddle", "energy_eV": -0.51, "lengths_Å": {"H101–N119": 1.06, "Si112–O100": 2.62, "O100–H101": 1.73, "Si112–N119": 1.85}, "angles_deg": {"O100–H101–N119": 139, "Si112–N119–H101": 95, "H101–O100–Si112": 57, "N119–Si112–O100": 69}, "imaginary_wavenumber_per_cm": 46, "bonded_neighbours_Å": {"O100": "Al84 1.77, Al75 1.80", "H101": "N119 1.06", "Si112": "H114 1.47, H115 1.47, H113 1.49, N119 1.85", "N119": "H101 1.06, C120 1.52, C117 1.53, Si112 1.85"}, "bader_charges_e": {"O100": -1.65, "H101": 0.5, "Si112": 2.86, "N119": -1.36}, "gap_eV": {"r²SCAN+rVV10": 4.62, "HSE06-D3(BJ)": 5.68}, "dipole_e_Å": 0.35}, {"state": "intermediate 1", "is": "a minimum", "energy_eV": -0.77, "lengths_Å": {"H101–N119": 1.03, "Si112–O100": 1.85, "O100–H101": 2.32, "Si112–N119": 1.94}}, {"state": "saddle 2", "is": "a saddle", "energy_eV": -0.66, "lengths_Å": {"H101–N119": 1.02, "Si112–O100": 1.76, "O100–H101": 2.37, "Si112–N119": 2.15}, "angles_deg": {"O100–H101–N119": 89, "Si112–N119–H101": 104, "H101–O100–Si112": 76, "N119–Si112–O100": 82}, "imaginary_wavenumber_per_cm": 69, "bonded_neighbours_Å": {"O100": "Si112 1.76, Al84 1.83, Al75 1.91", "H101": "N119 1.02", "Si112": "H114 1.48, H113 1.49, H115 1.52, O100 1.76, N119 2.15", "N119": "H101 1.02, C120 1.50, C117 1.52, Si112 2.15"}, "bader_charges_e": {"O100": -1.72, "H101": 0.39, "Si112": 2.94, "N119": -1.12}, "gap_eV": {"r²SCAN+rVV10": 3.84, "HSE06-D3(BJ)": 4.66}, "dipole_e_Å": -0.22}, {"state": "the path's end", "is": "a minimum", "energy_eV": -1.14, "lengths_Å": {"H101–N119": 1.02, "Si112–O100": 1.68, "O100–H101": 3.57, "Si112–N119": 3.34}, "bonded_neighbours_Å": {"O100": "Si112 1.68, Al84 1.84, Al75 1.92", "H101": "N119 1.02", "Si112": "H114 1.47, H113 1.47, H115 1.49, O100 1.68", "N119": "H101 1.02, C117 1.47, C120 1.47"}, "bader_charges_e": {"O100": -1.72, "H101": 0.35, "Si112": 2.94, "N119": -1.04}, "gap_eV": {"r²SCAN+rVV10": 2.89, "HSE06-D3(BJ)": 3.79}, "dipole_e_Å": -0.38}, {"state": "the surface after the step", "is": "a minimum", "lengths_Å": {"Si112–O100": 1.66}, "stiff_vibrations_per_cm": [2221, 2235, 2247], "bonded_neighbours_Å": {"O100": "Si112 1.66, Al84 1.84, Al75 1.93", "Si112": "H114 1.48, H115 1.48, H113 1.48, O100 1.66"}, "bader_charges_e": {"O100": -1.73, "Si112": 2.94}, "gap_eV": {"r²SCAN+rVV10": 4.62, "HSE06-D3(BJ)": 5.71}, "band_edges_from_the_vacuum_eV": {"r²SCAN+rVV10": {"highest_filled": -6.89, "lowest_empty": -2.27}, "HSE06-D3(BJ)": {"highest_filled": -7.75, "lowest_empty": -2.04}}, "dipole_e_Å": -0.32}, {"state": "the leaving gas", "is": "a molecule of C₆H₁₅N", "lengths_Å": {"H101–N119": 1.02}, "stiff_vibrations_per_cm": [1307, 1338, 1346, 1492, 2901, 3015, 3470], "bonded_neighbours_Å": {"H101": "N119 1.02", "N119": "H101 1.02, C120 1.46, C117 1.46"}, "bader_charges_e": {"H101": 0.33, "N119": -1.04}, "homo_lumo_gap_eV": {"r²SCAN+rVV10": 5.03, "HSE06-D3(BJ)": 5.45}}]}, "structures": {"about": "Positions in Å of the reacting groups and the atoms that hold them, with the vacuum along +z. The slab is periodic in its plane, so two bonded atoms may be printed a cell apart. The minima and saddles are r²SCAN+rVV10's.", "the path's start": "Al75 9.15 2.51 15.89; Al84 8.10 -0.01 15.70; O100 7.63 1.58 16.45; H101 7.03 1.84 17.21; Si112 7.34 2.22 19.83; H113 6.96 2.69 21.20; H114 8.52 2.99 19.39; H115 7.67 0.78 19.91; C116 4.01 1.26 17.63; C117 5.09 1.18 18.70; C118 4.46 0.93 20.07; N119 6.05 2.33 18.65; C120 5.49 3.66 18.29; C121 4.44 4.19 19.27; C122 6.60 4.69 18.15; H123 3.27 2.03 17.83; H124 4.44 1.46 16.65; H125 3.48 0.31 17.60; H126 5.70 0.30 18.47; H127 3.82 1.75 20.38; H128 5.22 0.78 20.84; H129 3.85 0.02 20.03; H130 5.02 3.55 17.31; H131 4.85 4.25 20.28; H132 3.54 3.57 19.30; H133 4.14 5.20 18.97; H134 7.42 4.33 17.53; H135 6.19 5.60 17.71; H136 7.02 4.97 19.12", "saddle 1": "Al75 8.99 2.48 16.00; Al84 8.08 0.05 15.74; O100 7.57 1.54 16.56; H101 6.03 2.05 17.15; Si112 7.00 1.70 19.11; H113 6.50 1.93 20.50; H114 8.14 2.60 18.89; H115 7.25 0.26 18.96; C116 3.23 1.36 17.29; C117 4.49 0.98 18.04; C118 4.16 0.40 19.41; N119 5.52 2.12 18.07; C120 4.98 3.53 18.18; C121 4.15 3.77 19.43; C122 6.14 4.52 18.11; H123 2.57 2.01 17.86; H124 3.45 1.84 16.34; H125 2.67 0.44 17.09; H126 5.03 0.20 17.48; H127 3.66 1.13 20.05; H128 5.04 0.02 19.93; H129 3.48 -0.43 19.24; H130 4.35 3.66 17.29; H131 4.73 3.56 20.34; H132 3.23 3.18 19.45; H133 3.87 4.82 19.46; H134 6.85 4.25 17.34; H135 5.74 5.51 17.89; H136 6.67 4.58 19.07", "saddle 2": "Al75 9.18 2.50 15.92; Al84 8.15 -0.01 15.76; O100 7.74 1.51 16.70; H101 5.76 2.81 16.92; Si112 7.60 1.79 18.43; H113 6.88 1.47 19.70; H114 8.15 3.15 18.60; H115 8.72 0.80 18.69; C116 3.29 1.52 17.43; C117 4.76 1.20 17.62; C118 4.95 0.06 18.62; N119 5.63 2.42 17.86; C120 4.98 3.53 18.64; C121 4.76 3.21 20.11; C122 5.78 4.81 18.47; H123 2.80 1.79 18.36; H124 3.12 2.32 16.71; H125 2.77 0.63 17.06; H126 5.15 0.84 16.66; H127 4.72 0.36 19.64; H128 5.97 -0.35 18.61; H129 4.28 -0.74 18.32; H130 4.00 3.70 18.18; H131 5.71 3.07 20.63; H132 4.15 2.32 20.25; H133 4.24 4.05 20.57; H134 5.95 5.02 17.41; H135 5.21 5.65 18.88; H136 6.74 4.77 18.97", "the path's end": "Al75 9.15 2.52 15.89; Al84 8.16 -0.06 15.70; O100 7.73 1.46 16.65; H101 4.41 2.76 16.96; Si112 7.51 1.47 18.31; H113 6.36 0.58 18.60; H114 7.34 2.84 18.80; H115 8.70 0.84 18.94; C116 2.43 1.03 17.08; C117 3.74 1.09 17.87; C118 3.53 0.49 19.25; N119 4.34 2.43 17.91; C120 3.63 3.45 18.70; C121 4.23 3.59 20.10; C122 3.70 4.79 17.97; H123 1.66 1.64 17.54; H124 2.57 1.39 16.06; H125 2.06 0.00 17.03; H126 4.49 0.47 17.36; H127 2.76 1.02 19.80; H128 4.45 0.50 19.83; H129 3.21 -0.55 19.13; H130 2.56 3.18 18.81; H131 5.27 3.92 20.02; H132 4.23 2.65 20.64; H133 3.68 4.32 20.69; H134 3.19 4.73 17.01; H135 3.24 5.58 18.57; H136 4.74 5.06 17.79"}, "run_times": ["search for the step's paths with the learned potential PET-MAD and D3(BJ) (136 atoms): 8,382 s on 16 vCPUs (AMD EPYC).", "first guesses at the step's saddles with the learned potential PET-MAD and D3(BJ) (136 atoms): 748 s on 16 vCPUs (AMD EPYC).", "searches for saddles and their ends with a learned potential, and not DFT, 3 runs (136 atoms): 30 to 340 s each on one shared H100.", "turning groups about their bonds, with no energies: 2 s on 4 vCPUs (Intel Xeon).", "relaxations with a learned potential, and not DFT, 2 runs (114 to 136 atoms): 27 to 65 s each on one shared H100.", "checks of the proposed structures with the learned potential PET-MAD and D3(BJ), 2 runs (136 atoms): 112 to 352 s each on 8 vCPUs (AMD EPYC, Intel Xeon).", "r²SCAN+rVV10 relaxation in our DFT code, with the learned potential PET-MAD choosing the steps, 10 runs (111 to 136 atoms): 33 to 194 s each on 16 vCPUs (AMD EPYC, Intel Xeon).", "r²SCAN+rVV10 single point in our DFT code, with a search for lower electronic states, 15 runs (111 to 136 atoms): 41 to 132 s each on 16 vCPUs (AMD EPYC, Intel Xeon).", "r²SCAN+rVV10 relaxation of a molecule in our DFT code, with the learned potential PET-MAD choosing the steps, 3 runs (22 to 25 atoms): 43 to 46 s each on 8 vCPUs (AMD EPYC).", "r²SCAN+rVV10 single point of a molecule in our DFT code, with a search for lower electronic states, 3 runs (22 to 25 atoms): 49 to 52 s each on 8 vCPUs (AMD EPYC, AMD EPYC 9755).", "r²SCAN+rVV10 search for saddles and their ends in our DFT code, with the learned potential PET-MAD choosing the steps, 2 runs (136 atoms): 1,672 to 2,485 s each on 16 vCPUs (Intel Xeon).", "search for the lowest product with the learned potential PET-MAD and D3(BJ) (136 atoms): 585 s on 16 vCPUs (Intel Xeon).", "rev-vdW-DF2 single point in our DFT code, with a search for lower electronic states, 2 runs (111 to 114 atoms): 27 to 59 s each on 16 vCPUs (AMD EPYC).", "RPBE single point in our DFT code, with a search for lower electronic states, 2 runs (111 to 114 atoms): 19 to 38 s each on 16 vCPUs (AMD EPYC).", "HSE06-D3(BJ) single point in our DFT code, with a search for lower electronic states (114 atoms): 18 s on one H100.", "ωB97M-V single point in our DFT code, with a search for lower electronic states (114 atoms): 23 s on one H100.", "rev-vdW-DF2 single point of a molecule in our DFT code, with a search for lower electronic states, 2 runs (22 to 25 atoms): 30 to 42 s each on 8 vCPUs (AMD EPYC, AMD EPYC 9755).", "RPBE single point of a molecule in our DFT code, with a search for lower electronic states, 2 runs (22 to 25 atoms): 14 to 18 s each on 8 vCPUs (AMD EPYC).", "HSE06-D3(BJ) single point of a molecule in our DFT code, with a search for lower electronic states (25 atoms): 13 s on one H200.", "ωB97M-V single point of a molecule in our DFT code, with a search for lower electronic states (25 atoms): 18 s on one H200.", "HSE06-D3(BJ) single point of a molecule in our DFT code, with a search for lower electronic states (22 atoms): 25 s on 16 vCPUs (AMD EPYC).", "ωB97M-V single point of a molecule in our DFT code, with a search for lower electronic states (22 atoms): 100 s on 16 vCPUs (Intel Xeon).", "HSE06-D3(BJ) single point in our DFT code, with a search for lower electronic states (111 atoms): 14 s on one H200.", "ωB97M-V single point in our DFT code, with a search for lower electronic states (111 atoms): 20 s on one H200.", "rev-vdW-DF2 single points on 5 structures in our DFT code, with a search for lower electronic states (136 atoms): 282 s on 16 vCPUs (AMD EPYC).", "RPBE single points on 5 structures in our DFT code, with a search for lower electronic states (136 atoms): 252 s on 16 vCPUs (Intel Xeon).", "HSE06-D3(BJ) single points on 5 structures in our DFT code, with a search for lower electronic states (136 atoms): 1,212 s on 16 vCPUs (Intel Xeon 6975P-C).", "ωB97M-V single points on 5 structures in our DFT code, with a search for lower electronic states (136 atoms): 3,325 s on 16 vCPUs (Intel Xeon).", "r²SCAN+rVV10 force constants by finite differences in our DFT code, 6 runs (111 to 136 atoms): 174 to 984 s each on 16 vCPUs (AMD EPYC, AMD EPYC 9755, Intel Xeon).", "r²SCAN+rVV10 force constants by finite differences in our DFT code, 2 runs (22 to 25 atoms): 192 to 403 s each on 8 vCPUs (AMD EPYC)."]}